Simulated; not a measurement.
{"formula": "C15H12Br2N2", "space_group": "P-1", "property": "Bader charges", "method": {"name": "r²SCAN+rVV10, with Bader's analysis of the density", "program": "our DFT code", "known_error": "In our tests on over 100 crystals, our DFT code's and VASP's mean charges of an element differed by 0.01 e in the median, and by about 0.3 e at most, in perchlorates, where our DFT code's match a calculation with all the electrons."}, "notes": ["Sites are numbered by element in the order of the structure's list, and are given only where an element's atoms differ by 0.05 e or more.", "A Bader charge is not an oxidation state: in a salt it's usually smaller, and in an alloy it also counts how the atoms share the space.", "Our own script averages the atoms' charges, and gives any maximum of the density on a bond between two like atoms of a non-metal or metalloid to those atoms.", "The remaining notes are on the crystal's structure and ground state.", "In a crystal of molecules, the gap in r²SCAN+rVV10 was typically 35 to 45% narrower than by G₀W₀ in our tests."], "structure": {"cell": {"a": 6.27, "b": 10.218, "c": 10.762, "alpha": 83.15, "beta": 77, "gamma": 81.69}, "sites": [["C", "2i", 0.0161, 0.2392, 0.365], ["C", "2i", 0.0714, 0.466, 0.3233], ["C", "2i", 0.1668, 0.2332, 0.4576], ["C", "2i", 0.185, 0.1226, 0.5454], ["C", "2i", 0.2329, 0.2257, 0.0811], ["C", "2i", 0.2435, 0.3162, 0.1664], ["C", "2i", 0.2995, 0.334, 0.4514], ["C", "2i", 0.3386, 0.1101, 0.6216], ["C", "2i", 0.3763, 0.6674, 0.9376], ["C", "2i", 0.3908, 0.7588, 0.0197], ["C", "2i", 0.415, 0.1871, 0.9878], ["C", "2i", 0.4405, 0.3699, 0.1576], ["C", "2i", 0.4529, 0.3195, 0.5297], ["C", "2i", 0.4596, 0.4599, 0.2555], ["C", "2i", 0.4752, 0.2075, 0.6144], ["H", "2i", 0.045, 0.146, 0.3203], ["H", "2i", 0.0681, 0.5213, 0.5958], ["H", "2i", 0.0667, 0.5535, 0.2548], ["H", "2i", 0.0831, 0.0441, 0.5515], ["H", "2i", 0.0804, 0.1837, 0.0896], ["H", "2i", 0.1571, 0.749, 0.5852], ["H", "2i", 0.222, 0.6286, 0.943], ["H", "2i", 0.3829, 0.5685, 0.7151], ["H", "2i", 0.4065, 0.1151, 0.9235], ["H", "2i", 0.4041, 0.803, 0.326], ["H", "2i", 0.4439, 0.6028, 0.4742], ["H", "2i", 0.4573, 0.5633, 0.2143], ["N", "2i", 0.0535, 0.3484, 0.2635], ["N", "2i", 0.2773, 0.4526, 0.3684], ["Br", "2i", 0.1349, 0.8194, 0.1417], ["Br", "2i", 0.3663, 0.9548, 0.736]], "relaxed_in": "r²SCAN+rVV10", "starting_structure": "a measured one from the Crystallography Open Database"}, "values": {"mean_charges_e": {"C": 0.11, "H": 0.06, "N": -1.11, "Br": -0.1}, "charges_of_unlike_sites_e": {"C1": 0.34, "C2": 0.66, "C3": -0.02, "C4": 0.01, "C5": -0.02, "C6": 0.35, "C7": 0.35, "C8": -0.12, "C9": 0.0, "C10": -0.13, "C11": 0.01, "C12": -0.03, "C13": -0.05, "C14": 0.34, "C15": 0.0}, "mean_basin_volumes_Å3": {"C": 9.9, "H": 6.4, "N": 11.5, "Br": 36.0}}, "ground_state": {"method": "r²SCAN+rVV10", "program": "our DFT code", "energy_above_hull_meV_per_atom": 298, "magnetic_order": "none"}, "notes_on_the_results": {"notes": ["The basins leave out 3% of the cell, where the density is under 0.001 electrons per bohr³."]}, "run_times": {"this_property": ["Our DFT code, r²SCAN+rVV10 single point with Bader charges (62 atoms, 72 k-points): 53 s on 16 vCPUs (Intel Xeon)."]}}